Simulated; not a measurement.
{"formula": "Ca3Mg2Ni2As4", "space_group": "P-3m1", "property": "magnetocrystalline anisotropy and orbital moments", "method": {"name": "r²SCAN with spin–orbit coupling, in the projected form, by second variation, summed by tetrahedra", "program": "dft", "known_error": "On 20 ferromagnetic metals in our tests, given their measured structures and orders, it had the measured easy direction for 16 and the anisotropy constant within a factor of two for 10, but another order can reverse its sign. r²SCAN has no unique form for spins that can tilt. On 60 random magnets with small cells, in the DFT code but with smearing, older PAW data and coarser k-meshes, the spin–orbit part in its multicollinear form, which we trust less, differed from the projected form's by a median of 21%, and had the other sign for 6. In the projected form, second variation came within 10% of self-consistent runs for 56 of the 58 of those that had both."}, "notes": ["The anisotropy is for 0 K, and includes the dipolar energy. We haven't tested the orbital moments against measurements.", "An element's sites are numbered as they come in the structure."], "caution": "The crystal's structure or ground state is in some doubt; see the notes after the results.", "values": {"anisotropy_constant_MJ_per_m3": -0.23, "anisotropy_energy_meV_per_magnetic_atom": -0.17, "easy_plane_at_right_angles_to": "c", "direction_is_clear_of_the_k_point_error": true, "orbital_moments_μB": {"spins along c": {"Ni": 0.032, "As1": 0.0}, "spins along a": {"Ni": 0.045, "As1": 0.003}}}, "structure": {"cell": {"a": 4.139, "c": 15.462}, "sites": [["Ca", "1a", 0, 0, 0], ["Ca", "2c", 0, 0, 0.2628], ["Mg", "2d", "1/3", "2/3", 0.4389], ["Ni", "2d", "1/3", "2/3", 0.8684], ["As", "2d", "1/3", "2/3", 0.1316], ["As", "2d", "1/3", "2/3", 0.6184]], "relaxed_in": "r²SCAN", "starting_structure": "a calculated one from the Alexandria database"}, "ground_state": {"method": "r²SCAN", "program": "dft", "energy_above_hull_meV_per_atom": 45, "magnetic_order": "ferromagnetic", "kind_of_order_is_decided_in_this_method": false}, "notes_on_the_results": {"notes": ["Spin–orbit coupling is added to the collinear state by second variation. In r²SCAN the spin moments within atomic spheres are Ni 0.32, As1 0.04 μB.", "The spins lie in the plane at right angles to c. Along c they cost 0.167 meV per magnetic atom more, so K = −0.233 MJ/m³, to within about 0.019 from the k-points and how they are summed.", "In meV per magnetic atom, the energy along a less that along c is made of −0.140 from spin–orbit coupling in second variation with smearing, −0.027 from removing the smearing and −0.001 from the dipolar fields between the atoms (without a sample's shape). Half the change in each element's spin–orbit energy is Ca +0.004, Mg +0.000, Ni −0.109, As −0.027. That splits what two elements cause together equally between them, and would add up to the first part if second order were exact.", "Orbital moments are means over a site's atoms, projected on orthogonalised (Löwdin) atomic orbitals, in second variation, and positive where parallel to the atom's spin.", "The dipolar part is summed over the spin density of the run without spin–orbit coupling. It leaves out each atom's field on itself, taking an atom to be all the points that lie nearest to it.", "In its projected form, r²SCAN sees the spin density only along the direction that is being tested, so a tilt of the spins away from that direction has no exchange field.", "The finest k-mesh has 1,800 points. The directions' energies are summed on it by tetrahedra, which have no smearing but converge more slowly with the k-mesh. The density, the spin and orbital moments and the elements' shares have a Gaussian smearing of 0.1 eV. The PAW data and the cutoff, of 528 eV, are the defaults of the DFT code.", "The remaining notes are on the crystal's structure and ground state.", "The magnetic order is undecided, since the lowest states are too close to rank with confidence. DFT often gives a metal weak moments that the real one lacks, so this one's may not be real."]}, "run_times": {"this_property": ["r²SCAN single point (11 atoms, 225 k-points, spin-polarised): 35 s on 4 vCPUs (Intel Xeon).", "NumPy and SciPy, dipolar sum over the spin density: 10 s on 4 vCPUs (Intel Xeon).", "r²SCAN single point with force-theorem magnetic anisotropy, continued from the converged state (11 atoms, 225 k-points, 1,800-point k-mesh for the non-self-consistent bands, spin-polarised): 4.4 min on 4 vCPUs (Intel Xeon).", "Together these used 21 vCPU-minutes."]}}